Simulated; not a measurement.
{"formula": "K3NaSn3Se8", "space_group": "P4/nbm", "property": "relaxed structure and ground state", "method": {"name": "PBE", "program": "VASP 6.6.1", "in_general": "The crystal is relaxed with density functional theory in VASP, a plane-wave PAW code, using PBE, a GGA functional, with spin. DFT starts from a learned potential's guess (PET-MAD or PET-OMat) where that lies near the starting structure, and from the starting structure too where the guess goes far. A few collinear magnetic orders are tried wherever a moment survives, and the relaxation keeps the starting symmetry unless such an order lowers it. All this is at 0 K, for perfectly ordered crystals, without zero-point energy, spin–orbit coupling, a Hubbard U or long-range dispersion forces. VASP gives the energies, forces and stresses, and our own optimiser moves the atoms and the cell, with the stress corrected for the finite cutoff."}, "structure": {"origin_choice": 2, "cell": {"a": 8.375, "c": 13.92}, "sites": [["K", "2a", 0.25, 0.25, 0], ["K", "4g", 0.25, 0.25, 0.2791], ["Na", "2c", 0.75, 0.25, 0], ["Sn", "2d", 0.75, 0.25, 0.5], ["Sn", "4h", 0.75, 0.25, 0.2453], ["Se", "8m", 0.0706, 0.9294, 0.1472], ["Se", "8m", 0.0873, 0.9127, 0.6236]], "relaxed_in": "PBE", "starting_structure": "a measured one from the Crystallography Open Database", "before_relaxation": {"space_group": "P4/nbm", "origin_choice": 2, "cell": {"a": 8.121, "c": 13.672}, "sites": [["K", "2a", 0.25, 0.25, 0], ["K", "4g", 0.25, 0.25, 0.2773], ["Na", "2c", 0.75, 0.25, 0], ["Sn", "2d", 0.75, 0.25, 0.5], ["Sn", "4h", 0.75, 0.25, 0.2458], ["Se", "8m", 0.0689, 0.9311, 0.1473], ["Se", "8m", 0.0858, 0.9142, 0.622]]}}, "values": {"volume_Å3_per_atom": 32.54, "density_g_per_cm3": 3.84, "formation_energy_eV_per_atom": -0.78, "band_gap_eV": 1.44, "least_direct_gap_eV": 1.44, "magnetic_order": "none"}, "measured": ["Measured at an unlisted temperature: a = 8.121 Å and c = 13.672 Å (Chen et al., Acta Crystallographica C, 2000; COD 2011406). The relaxed volume is 8.3% larger. In the measured cell, the relaxed fractional coordinates put every atom within 0.03 Å of its measured place."], "notes_on_the_results": {"notes": ["Relaxed K₃NaSn₃Se₈: space group P4/nbm, 30 atoms in the primitive cell, 32.54 Å³ per atom, 3.84 g/cm³", "Neighbours: K1 has 8 Se at 3.70 Å. K2 has 8 Se (4 at 3.42 and 4 at 3.58 Å). Na has 4 Se at 2.95 Å [NaSe₄ tetrahedron, angles 92 to 119°]. Sn1 and Sn2 have 4 Se at 2.53 to 2.65 Å [SnSe₄ tetrahedron, angles 93 to 116°]. Se1 has 1 Sn at 2.53 Å, 1 Na at 2.95 Å and 4 K (2 at 3.58 and 2 at 3.70 Å). Se2 has 2 Sn at 2.58 and 2.65 Å (85° apart) and 2 K at 3.42 Å. The shortest Na–Sn distance is 3.41 Å, Sn–Sn 3.55 Å and K–K 3.89 Å.", "Formation energy: −0.780 eV per atom, from bcc K (space group Im-3m), bcc Na (space group Im-3m), grey Sn (space group Fd-3m) and trigonal Se (space group P3_121).", "Magnetism: no moments survive from a start with parallel spins.", "Band gap (PBE): 1.44 eV, direct, at Γ."]}, "run_times": {"this_calculation": ["The learned potential PET-MAD, first guess at the structure, which DFT may not use (30 atoms): 18 s on 4 vCPUs (AMD EPYC).", "VASP, PBE single point, 2 runs (30 atoms): 3.4 min (36 k-points) and 3.6 min (8 k-points, spin-polarised, light settings) on 32 vCPUs (AMD EPYC).", "The learned potential PET-OMat, finite-difference Hessian to precondition DFT's relaxation (30 atoms): 10 s on 4 vCPUs (AMD EPYC).", "VASP, PBE relaxation (30 atoms, 8 k-points, 4 steps): 4.8 min on 32 vCPUs (AMD EPYC).", "VASP, PBE single point with band energies (30 atoms, 18 k-points, bands at 69 k-points): 19 min on 32 vCPUs (AMD EPYC).", "Together these used 16 vCPU-hours."]}}